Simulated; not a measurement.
{"formula": "MgNi3Rh3P4", "space_group": "P-6m2", "property": "orbital make-up of the electronic states", "method": {"name": "r²SCAN, with Löwdin's projections of the states", "program": "our DFT code", "known_error": "In our tests on 61 crystals, our DFT code and VASP agreed within 0.05 eV on a centre and 1 point on a share nine times in ten, but another choice of orbitals often changes a share by 10 to 60% of itself, and typically moves a centre by 0.1 eV, or by 0.3 for an early metal's d and 0.7 for a metal's p."}, "notes": ["Our DFT code projects the states on free atoms' orbitals, made orthogonal by Löwdin's method, and our own script averages over energy, so counts and shares are approximate.", "A shell's centre is the mean energy of the middle 80% of its filled states, over all its element's atoms, and its marks are the means around their 10% and 90% points. Its count includes its share of the bonds, so a formally empty shell has one too.", "Energies are from the Fermi level, and states are counted down to −12 eV, or −17 for P 3p. A shell may have gaps between its marks, so its centre is a mean and needn't be a level. Weight in a distant band can pull a mark far out, and the centre too.", "Densities of states are of both spins, and are converged to about 5%, except beside narrow peaks and in dips. Those at the Fermi level are averaged over about 0.1 eV, so beside a steep edge they take in its tail.", "The rest of the states lies in shells that aren't named, such as most elements' outer s, or in no orbital, as between the atoms. Most metals' empty p shells aren't projected on, so their neighbours' counts and shares take in part of that weight."], "structure": {"cell": {"a": 6.848, "c": 3.456}, "sites": [["Mg", "1a", 0, 0, 0], ["Ni", "3k", 0.1908, 0.8092, 0.5], ["Rh", "3j", 0.5289, 0.4711, 0], ["P", "1c", "1/3", "2/3", 0], ["P", "3k", 0.8204, 0.1796, 0.5]], "relaxed_in": "r²SCAN", "starting_structure": "a calculated one, made by putting other elements into a structure from the Materials Project or the Crystallography Open Database and relaxing it with the learned potential PET-OMat"}, "values": {"filled_shells": {"Ni 3d": {"electrons_per_atom": 8.9, "centre_eV": -2.52, "lower_mark_eV": -4.6, "upper_mark_eV": -1.1}, "Rh 4d": {"electrons_per_atom": 8.2, "centre_eV": -3.46, "lower_mark_eV": -6.4, "upper_mark_eV": -1.1}, "P 3p": {"electrons_per_atom": 3.7, "centre_eV": -5.37, "lower_mark_eV": -7.5, "upper_mark_eV": -1.7}}, "states_at_the_fermi_level_per_eV_per_atom": 0.39, "mean_states_per_eV_per_atom_in_ranges_from_the_fermi_level": {"−1.5 to 0 eV": 0.57, "−0.3 to 0 eV": 0.4, "0 to 0.3 eV": 0.31, "0 to 1.5 eV": 0.38}, "shares_at_the_fermi_level_percent": {"Rh 4d": 31, "P 3p": 30, "Ni 3d": 29, "the rest": 9}, "states_at_the_fermi_level_per_eV_per_atom_of_its_element": {"Ni 3d": 0.42, "Rh 4d": 0.45, "P 3p": 0.33}}, "ground_state": {"method": "r²SCAN", "program": "our DFT code", "energy_above_hull_meV_per_atom": 34, "magnetic_order": "none"}, "notes_on_the_results": {"notes": ["Within 1.5 eV of the Fermi level the density of states, per eV and atom and averaged over about 0.1 eV, is highest (0.76) at −1.15 eV. Within 1.5 eV of the Fermi level it is lowest (0.20) at +0.40 eV."]}, "run_times": {"this_property": ["Our DFT code, r²SCAN single point with density of states (11 atoms, 360 k-points, 2,299-point k-mesh for the density of states): 23 s on 16 vCPUs (AMD EPYC)."]}}